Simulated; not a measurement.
{"formula": "K2SrV4O12", "space_group": "P4/nbm", "property": "orbital make-up of the electronic states", "method": {"name": "r²SCAN, with Löwdin's projections of the states", "program": "our DFT code", "known_error": "In our tests on 61 crystals, our DFT code and VASP agreed within 0.05 eV on a centre and 1 point on a share nine times in ten, but another choice of orbitals often changes a share by 10 to 60% of itself, and typically moves a centre by 0.1 eV, or by 0.3 for an early metal's d and 0.7 for a metal's p."}, "notes": ["Our DFT code projects the states on free atoms' orbitals, made orthogonal by Löwdin's method, and our own script averages over energy, so counts and shares are approximate.", "A shell's centre is the mean energy of the middle 80% of its filled states, over all its element's atoms, and its marks are the means around their 10% and 90% points. Its count includes its share of the bonds, so a formally empty shell has one too.", "What a shell has below the lowest energy that is counted, as in the 2s bands of N, O and F, is left out, so its count can be short.", "Energies are from the valence-band top, and states are counted down to −12 eV, or −17 for K 3p. A shell may have gaps between its marks, so its centre is a mean and needn't be a level. Weight in a distant band can pull a mark far out, and the centre too.", "The shares of the highest filled and the lowest empty state are means over any states that are degenerate with them. Those within 0.3 eV can differ, since a flatter band nearby can outweigh that state.", "The rest of the states lies in shells that aren't named, such as most elements' outer s, or in no orbital, as between the atoms. Most metals' empty p shells aren't projected on, so their neighbours' counts and shares take in part of that weight.", "The empty d shell of Sr is projected on for the shares, and not for the counts.", "The d shell of Sr is wide enough to take in part of the neighbours' states, so its weight in the filled states can be too high.", "The remaining notes are on the crystal's structure and ground state.", "In a chromate or an alkali metal's vanadate, the gap in r²SCAN can be too wide, as four were by 15 to 23% in our tests."], "structure": {"origin_choice": 2, "cell": {"a": 10.898, "c": 5.343}, "sites": [["K", "4e", 0, 0, 0], ["Sr", "2a", 0.25, 0.25, 0], ["V", "8l", 0.5301, 0.25, 0.5], ["O", "8m", 0.1259, 0.8741, 0.3958], ["O", "16n", 0.0552, 0.2046, 0.2641]], "relaxed_in": "r²SCAN", "starting_structure": "a measured one from the Crystallography Open Database"}, "values": {"filled_shells": {"K 3p": {"electrons_per_atom": 6.0, "centre_eV": -10.82, "lower_mark_eV": -10.9, "upper_mark_eV": -10.8}, "V 3d": {"electrons_per_atom": 2.9, "centre_eV": -2.89, "lower_mark_eV": -4.0, "upper_mark_eV": -1.6}, "O 2p": {"electrons_per_atom": 4.8, "centre_eV": -1.85, "lower_mark_eV": -3.6, "upper_mark_eV": -0.3}}, "shares_within_0.3_eV_of_the_valence_band_top_percent": {"O 2p": 97, "V 3d": 1, "the rest": 1}, "shares_within_0.3_eV_of_the_conduction_band_bottom_percent": {"V 3d": 74, "O 2p": 20, "Sr 4d": 1, "the rest": 5}, "shares_of_the_highest_filled_state_percent": {"O 2p": 98, "V 3d": 1, "the rest": 1}, "shares_of_the_lowest_empty_state_percent": {"V 3d": 77, "O 2p": 17, "Sr 4d": 4, "the rest": 3}}, "ground_state": {"method": "r²SCAN", "program": "our DFT code", "energy_above_hull_meV_per_atom": 0, "magnetic_order": "none"}, "notes_on_the_results": {"notes": ["The highest energy at which K 3p holds most of the states is −10.78 eV, and the next band begins 6.70 eV above that."]}, "run_times": {"this_property": ["Our DFT code, r²SCAN single point with density of states, 2 runs (38 atoms, 45 k-points, 275-point k-mesh for the density of states): 40 to 44 s each on 16 vCPUs (AMD EPYC).", "Of these, the runs added for the analysis of the shells (methods run: r²SCAN) used 11 vCPU-minutes.", "Of these, the runs added for the analysis of the band edges (methods run: r²SCAN) used 12 vCPU-minutes.", "A calculation may also rest on runs that weren't added for it."]}}